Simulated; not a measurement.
{"formula": "BaZnF4", "space_group": "Cmc2_1", "property": "the elastic constants, and the bulk, shear and Young's moduli", "method": {"name": "small strains, starting from the crystal as relaxed in PBE", "program": "our DFT code", "run_in": "PBE", "as_run": ["Our DFT code strained the relaxed crystal, in PBE."], "by_quantity": ["bulk modulus: PBE, Hill's mean"], "in_general": "The cell is strained slightly along each independent direction, its atoms are relaxed, and the elastic constants are read from the stresses, in the ground state's own method and magnetic order. The moduli are Hill's means for a dense polycrystal at 0 K. They say how a perfect crystal gives at first, and nothing of when it yields or breaks. Our DFT code, VASP or ABINIT gives the forces and stresses, and our own scripts fit the constants to them. Outside our DFT code they also relax the atoms, and they correct VASP's stress for its cutoff."}, "notes": ["Our DFT code strained the relaxed crystal, in PBE."], "structure": {"cell": {"a": 4.229, "b": 14.937, "c": 5.951}, "sites": [["Ba", "4a", 0, 0.1506, 0], ["Zn", "4a", 0, 0.4148, 0.0445], ["F", "4a", 0, 0.0788, 0.5667], ["F", "4a", 0, 0.3017, 0.2387], ["F", "4a", 0, 0.3363, 0.7711], ["F", "4a", 0, 0.4685, 0.3797]], "relaxed_in": "PBE", "starting_structure": "a measured one from the Crystallography Open Database"}, "values": {"bulk_modulus_in_GPa": 56, "shear_modulus_in_GPa": 22, "Young's_modulus_in_GPa": 59}, "notes_on_the_results": {"notes": ["Elastic constants in GPa (atoms relaxed under strains of about 1%, x along a and y in the plane of a and b): C₁₁ = 118, C₁₂ = 40.8, C₁₃ = 59.9, C₂₂ = 67.6, C₂₃ = 35.9, C₃₃ = 74.3, C₄₄ = 15.2, C₅₅ = 38.1, C₆₆ = 25.1.", "A polycrystal, by Hill's mean: bulk modulus 56.2 GPa, shear modulus 22.4 GPa, Young's modulus 59.2 GPa, Poisson's ratio 0.32."]}, "run_times": {"this_calculation": ["Our DFT code, PBE relaxation in a fixed cell for the elastic constants, 6 runs (12 atoms, 135 k-points, 6 steps): 14 to 34 s each on 16 vCPUs, summing to 2.4 min.", "Our DFT code, PBE relaxation in a fixed cell for the elastic constants (12 atoms, 135 k-points, 3 steps): 14 s on 4 vCPUs (AMD EPYC).", "Together these used 40 vCPU-minutes."]}}